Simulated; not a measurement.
{"formula": "Th2B2C3", "space_group": "Pnnm", "property": "Seebeck coefficient against doping and temperature", "of": {"carriers": "electrons"}, "method": {"name": "Boltzmann equation at a constant relaxation time, on HSE06's bands with spin–orbit coupling, as our own script fitted them to its levels and r²SCAN's", "program": "The DFT code and BoltzTraP2 26.3.1", "known_error": "In our tests on five undoped semimetals at 300 K, it had the wrong sign in two, and missed the measured coefficients by 8 to 79 μV/K, while it gave another, Fe₂VAl, a false gap of about 1 eV. In later tests with the DFT code on ScAs and WSi₂, whose bands overlap by over 1 eV, it had the right signs, and missed their small coefficients by up to 7 μV/K. Our only test on a doped crystal whose bands overlap by over 0.1 eV in r²SCAN was Cu₃SbSe₄, which is really a semiconductor, and there it missed measured coefficients by up to 370 μV/K. Our checks add no k-points between the lines that a note describes, so a value can occasionally be off by several times what they show, above all where many bands cross near an edge, as in a supercell."}, "notes": ["Each mass is that of one parabolic band with as many electrons and the same conductivity or Seebeck coefficient. Those are of the electrons alone, and count the undoped crystal's own among them.", "The values without an axis are for grains of all orientations side by side.", "While one sign of carrier conducts, the coefficient depends on how the relaxation time changes with energy, and not on its length. The second set of values has scattering in proportion to the density of states, which in doped crystals missed measurements by more, nearly always falling short, and sometimes had the wrong sign. Among undoped semimetals it had the measured sign in CoSi, NbP, NbAs, TaAs and ScAs, but on r²SCAN's bands not in Fe₂VAl.", "Doping only moves the Fermi level in the static crystal's bands, which is crude at 10²¹ per cm³. Phonon drag and polarons are left out, and whether the crystal can be so doped or so heated isn't calculated."], "caution": "Some of these results are doubtful; see the notes after them.", "values": {"net_doping_per_cm3": [1e+18, 1e+19, 1e+20, 1e+21], "seebeck_coefficient_microvolt_per_K": {"300 K": [-12, -12, -12, -11], "600 K": [-21, -21, -21, -21], "900 K": [-26, -26, -27, -28]}, "seebeck_coefficient_with_scattering_by_density_of_states_microvolt_per_K": {"300 K": [-9, -9, -8, -6], "600 K": [-19, -19, -18, -15], "900 K": [-24, -24, -24, -23]}, "seebeck_coefficient_by_axis_microvolt_per_K": {"a": {"300 K": [-12, -12, -12, -11], "600 K": [-22, -22, -22, -20], "900 K": [-27, -27, -27, -27]}, "b": {"300 K": [-10, -10, -9, -8], "600 K": [-16, -16, -16, -17], "900 K": [-16, -16, -17, -21]}, "c": {"300 K": [-12, -12, -12, -13], "600 K": [-21, -21, -21, -25], "900 K": [-27, -27, -28, -33]}}, "conductivity_over_relaxation_time_1e18_per_ohm_m_s": {"300 K": [200, 200, 200, 230], "600 K": [200, 200, 210, 230], "900 K": [210, 210, 210, 230]}, "conductivity_over_relaxation_time_by_axis_1e18_per_ohm_m_s": {"a": {"300 K": [400, 400, 410, 470], "600 K": [410, 410, 410, 460], "900 K": [410, 410, 420, 460]}, "b": {"300 K": [45, 45, 46, 51], "600 K": [46, 46, 46, 51], "900 K": [47, 47, 47, 51]}, "c": {"300 K": [160, 160, 160, 180], "600 K": [160, 160, 160, 190], "900 K": [170, 170, 170, 190]}}, "undoped_seebeck_coefficient_microvolt_per_K": {"300 K": -12, "600 K": -21, "900 K": -26}, "undoped_seebeck_coefficient_with_scattering_by_density_of_states_microvolt_per_K": {"300 K": -9, "600 K": -19, "900 K": -24}, "undoped_seebeck_coefficient_by_axis_microvolt_per_K": {"a": {"300 K": -12, "600 K": -22, "900 K": -27}, "b": {"300 K": -10, "600 K": -16, "900 K": -16}, "c": {"300 K": -12, "600 K": -21, "900 K": -27}}, "undoped_conductivity_over_relaxation_time_1e18_per_ohm_m_s": {"300 K": 200, "600 K": 200, "900 K": 210}, "undoped_conductivity_over_relaxation_time_by_axis_1e18_per_ohm_m_s": {"a": {"300 K": 400, "600 K": 410, "900 K": 410}, "b": {"300 K": 45, "600 K": 46, "900 K": 47}, "c": {"300 K": 160, "600 K": 160, "900 K": 170}}, "undoped_carriers_of_each_sign_per_cm3": {"300 K": 1.5e+21, "600 K": 1.5e+21, "900 K": 1.6e+21}, "fermi_level_above_the_conduction_band_bottom_eV": {"300 K": [0.59, 0.59, 0.6, 0.68], "600 K": [0.59, 0.59, 0.6, 0.68], "900 K": [0.59, 0.59, 0.6, 0.68]}, "conductivity_mass_in_electron_masses": {"300 K": [0.29, 0.29, 0.29, 0.33], "600 K": [0.3, 0.3, 0.3, 0.33], "900 K": [0.32, 0.32, 0.32, 0.34]}, "seebeck_mass_in_electron_masses": {"300 K": [1.0, 1.0, 1.0, 1.0], "600 K": [1.1, 1.1, 1.1, 1.0], "900 K": [1.1, 1.1, 1.1, 1.0]}, "highest_power_factor_over_relaxation_time_1e10_W_per_m_K2_s": {"300 K": null, "600 K": 10, "900 K": 19}, "doping_at_that_power_factor_per_cm3": {"300 K": null, "600 K": 1e+21, "900 K": 1e+21}, "seebeck_coefficient_at_that_power_factor_microvolt_per_K": {"300 K": null, "600 K": -21, "900 K": -28}, "overlap_of_these_bands_eV": 1.14}, "structure": {"cell": {"a": 3.997, "b": 13.129, "c": 3.66}, "sites": [["Th", "4g", 0.3571, 0.3562, 0], ["B", "4g", 0.3311, 0.0515, 0], ["C", "2a", 0, 0, 0], ["C", "4g", 0.3915, 0.1666, 0]], "relaxed_in": "r²SCAN", "starting_structure": "a calculated one from the Open Quantum Materials Database"}, "ground_state": {"method": "r²SCAN", "program": "dft", "energy_above_hull_meV_per_atom": 0, "magnetic_order": "none"}, "notes_on_the_results": {"notes": ["The bands are r²SCAN's, corrected by a fit to HSE06's own levels at 56 k-points. Near the edges the fit misses a point that is left out of it by about 4 meV, on average.", "The bands have an overlap of 1.14 eV, against an overlap of 0.97 eV in r²SCAN with spin–orbit coupling. A narrow gap or an overlap can change much with the method, and these results with it. HSE06 was made self-consistent on a thin k-mesh, which can widen a narrow gap by about 0.05 eV. HSE06 places f bands only roughly, so these results would be unreliable if the narrow f bands of Th lay near a band edge, which this calculation doesn't tell.", "The sums count the calculated bands' states within 1.2 eV of the band edges, with BoltzTraP2's limit on the Fermi function's argument (fd._FD_XMAX) set to 60. For the second set, our script finds the mean squared velocity at each energy in bins of 0.005 meV, on up to eight randomly shifted k-meshes.", "BoltzTraP2 interpolated the bands from 2,332 k-points that symmetry leaves distinct, and misses further points in and around the overlap by about 3 meV. The crystal's lattice planes lie up to 13.1 Å apart, so each k-point near a band edge was put on a line of 16 across the zone, at right angles to those planes. As a check, the sums were repeated with lines of half as many, and with a Fourier series that is smoother from one line to the next, and on a coarser mesh of the interpolated bands, each time with other random shifts. That changes the given tables of Seebeck coefficients and conductivities by 4% or less, with a coefficient's size taken as at least 86 μV/K and at most 500. Any that it changes by over 5%, or doesn't give, is null, as is an axis's coefficient wherever its conductivity is. So is any mass or power factor that rests on one, or itself changes by over 10%, or whose best doping isn't settled.", "If the real crystal has a gap, even HSE06 may leave it too narrow or closed, since the structure was relaxed without one, which can move the bonds that set it.", "The undoped crystal's own electrons and holes change the coefficient by 10 μV/K or more up to 10²¹ per cm³ at 300 K, up to 10²¹ at 600 K and up to 10²¹ at 900 K, and the second set's often at heavier doping and lower temperature too. Those values hang on the overlap, and on giving electrons and holes the same relaxation time.", "The undoped values hang on the overlap, and the coefficient above all on the assumption that electrons and holes have the same relaxation time.", "The highest power factor is sought among the dopings of 10¹⁷ to 10²¹ per cm³ that give the coefficient the carriers' own sign, and leave the Fermi level within 0.5 eV of the overlap. At 600 and 900 K it is still rising at one of those limits. At 600 and 900 K its coefficient is under 100 μV/K in size, so the carriers' own conduction of heat would leave a poor thermoelectric."]}, "run_times": {"this_property": ["r²SCAN+SOC single point with band energies, 10 runs (14 atoms, 288 k-points): from 29 s (bands at 30 k-points) to 75 s (bands at 134 k-points) on 16 vCPUs (Intel Xeon), summing to 9.2 min.", "Gaussian-process model of a hybrid's correction to the bands, 3 runs: 1 to 2 s each on 4 vCPUs (AMD EPYC), summing to 4 s.", "HSE06+SOC single point with band energies, 2 runs (14 atoms, 18 k-points, light settings): 1.9 min (bands at 28 k-points) and 4.3 min (bands at 20 k-points) on 16 vCPUs.", "r²SCAN+SOC single point with band energies, 10 runs (14 atoms, 288 k-points): from 88 s (bands at 151 k-points) to 3.0 min (bands at 152 k-points) on 16 vCPUs (Intel Xeon), summing to 20 min.", "BoltzTraP2, band interpolation and Boltzmann transport, 4 runs (14 atoms, 11 bands): from 76 s (1,479 irreducible k-points) to 2.5 min (2,332 irreducible k-points) on 4 vCPUs (Intel Xeon), summing to 6.6 min.", "Together these used 9.9 vCPU-hours."]}}